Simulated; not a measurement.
{"formula": "MnPtCu4", "space_group": "C2/m", "property": "magnetocrystalline anisotropy and orbital moments", "method": {"name": "r²SCAN with spin–orbit coupling, in the projected form, by second variation, summed by tetrahedra", "program": "dft", "known_error": "On 20 ferromagnetic metals in our tests, given their measured structures and orders, it had the measured easy direction for 16 and the anisotropy constant within a factor of two for 10, but another order can reverse its sign. r²SCAN has no unique form for spins that can tilt. On 60 random magnets with small cells, in the DFT code but with smearing, older PAW data and coarser k-meshes, the spin–orbit part in its multicollinear form, which we trust less, differed from the projected form's by a median of 21%, and had the other sign for 6. In the projected form, second variation came within 10% of self-consistent runs for 56 of the 58 of those that had both."}, "notes": ["These values belong to the calculated collinear order, which may well not be the real one, and another order would have others.", "With so heavy an element, second variation can be a third off a self-consistent result.", "The anisotropy is for 0 K, and includes the dipolar energy. We haven't tested the orbital moments against measurements.", "An element's sites are numbered as they come in the structure.", "The remaining notes are on the crystal's structure and ground state.", "r²SCAN can give a metal moments that are too large, or that the real one lacks, and can choose the wrong order."], "caution": "The crystal's structure or ground state is in some doubt; see the notes after the results.", "structure": {"cell": {"a": 8.329, "b": 3.696, "c": 5.228, "beta": 108.52}, "sites": [["Mn", "2a", 0, 0, 0], ["Pt", "2c", 0, 0, 0.5], ["Cu", "4i", 0.3303, 0, 0.1645], ["Cu", "4i", 0.3304, 0, 0.6681]], "relaxed_in": "r²SCAN", "starting_structure": "a calculated one from the Alexandria database"}, "values": {"anisotropy_constant_MJ_per_m3": 0.6, "anisotropy_energy_meV_per_magnetic_atom": 0.29, "easy_axis": "b", "hard_axis": "[0.09 0 1]", "direction_is_clear_of_the_k_point_error": true, "orbital_moments_μB": {"spins along b": {"Mn": 0.018, "Cu1": 0.003, "Cu2": 0.002}, "spins along [1 0 0.30]": {"Mn": 0.022, "Cu1": 0.001, "Cu2": 0.002}}}, "ground_state": {"method": "r²SCAN", "program": "dft", "energy_above_hull_meV_per_atom": 95, "magnetic_order": "antiferromagnetic", "kind_of_order_is_decided_in_this_method": false}, "notes_on_the_results": {"notes": ["In the calculated order, spins are parallel out to 4.56 Å, and opposed in all of the Mn–Mn pairs at 5.23 Å and in all at 5.85 Å. The real crystal's pattern can be another.", "Spin–orbit coupling is added to the collinear state by second variation. In r²SCAN the spin moments within atomic spheres are Mn ±3.97, Cu1 ±0.04, Cu2 ±0.04 μB.", "The easiest direction is b. Spins along [1 0 0.30] cost 0.286 meV per magnetic atom more, and along [0.09 0 1], the hardest, 0.929. The barrier between the first two is K = 0.60 MJ/m³, to within about 0.04 from the k-points and how they are summed.", "In meV per magnetic atom, the energy along [1 0 0.30] less that along b is made of +0.252 from spin–orbit coupling in second variation with smearing, +0.012 from removing the smearing and +0.021 from the dipolar fields between the atoms (without a sample's shape). Half the change in each element's spin–orbit energy is Mn −0.111, Pt +0.209, Cu +0.076. That splits what two elements cause together equally between them, and would add up to the first part if second order were exact.", "Orbital moments are means over a site's atoms, projected on orthogonalised (Löwdin) atomic orbitals, in second variation, and positive where parallel to the atom's spin.", "The dipolar part is summed over the spin density of the run without spin–orbit coupling. It leaves out each atom's field on itself, taking an atom to be all the points that lie nearest to it.", "In its projected form, r²SCAN sees the spin density only along the direction that is being tested, so a tilt of the spins away from that direction has no exchange field.", "The finest k-mesh has 8,100 points. The directions' energies are summed on it by tetrahedra, which have no smearing but converge more slowly with the k-mesh. The density, the spin and orbital moments and the elements' shares have a Gaussian smearing of 0.1 eV. The PAW data and the cutoff, of 627 eV, are the defaults of the DFT code.", "The remaining notes are on the crystal's structure and ground state.", "The magnetic order is undecided, since the lowest states are too close to rank with confidence."]}, "run_times": {"this_property": ["r²SCAN single point (12 atoms, 300 k-points, spin-polarised): 94 s on 8 vCPUs (Intel Xeon).", "NumPy and SciPy, dipolar sum over the spin density: 6 s on 8 vCPUs (Intel Xeon).", "r²SCAN single point with force-theorem magnetic anisotropy, continued from the converged state, 2 runs (12 atoms, 300 k-points, spin-polarised): 11 min (2,400-point k-mesh for the non-self-consistent bands) and 23 min (8,100-point k-mesh for the non-self-consistent bands) on 8 vCPUs (Intel Xeon).", "Together these used 4.8 vCPU-hours."]}}